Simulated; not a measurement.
{"formula": "NbW5Mo2", "space_group": "I4/mmm", "property": "optical response and colour of a metal", "method": {"name": "r²SCAN", "program": "dft", "known_error": "In our tests on 21 metals, its reflectance near 633 nm missed the measured one by 4 percentage points in the median, but by 19 to 28 in copper, TiN and AuAl₂, and in an earlier test by 38 in VN."}, "notes": ["The spectrum is that of independent particles, without local fields or spin–orbit coupling. The free electrons' damping isn't calculated, but taken as 0.1 eV. The transitions between bands are smeared by 0.1 eV, and their lifetimes, which would smooth peaks and dips, are left out.", "A reflectance is a flat surface's at normal incidence, and the colour is that of its mirror reflection in daylight. They and ε are means over polarisations. The film is free-standing and has that mean ε, and the sunlight is AM1.5G. The sphere is far smaller than the wavelength, and a value for a range is a mean over photon energy.", "The lowest plasmon is taken as the first energy at which ε₁ rises through zero with an ε₂ under 2, or under 5 if that zero is sharp. The strongest peak of energy loss can lie far higher. Over 8 eV ε₁ often grazes zero, so the plasmon can be many eV wide, and another zero could have counted. Its energy hasn't been tested against measurement."], "structure": {"cell": {"a": 6.355, "c": 6.356}, "sites": [["Nb", "2a", 0, 0, 0], ["W", "2b", 0, 0, 0.5], ["W", "8f", 0.25, 0.25, 0.25], ["Mo", "4c", 0, 0.5, 0]], "relaxed_in": "r²SCAN", "starting_structure": "a calculated one from the Alexandria database"}, "values": {"unscreened_plasma_energy_of_free_electrons_eV": 7.33, "polarisation_of_plasmon_and_onset": "none, as they are those of the mean ε", "lowest_plasmon_eV": 15.37, "interband_onset_eV": null, "reflectance_percent": {"450 nm": 55, "550 nm": 57, "633 nm": 59, "650 nm": 59}, "permittivity_at_633_nm": {"ε1": 0.44, "ε2": 28}, "interband_ε2": {"0.5 eV": 33, "0.75 eV": 24, "1 eV": 23, "1.25 eV": 29, "1.5 eV": 32, "2 eV": 27, "3 eV": 22, "5 eV": 23}, "colour_CIELAB": {"L*": 80, "a*": 1, "b*": 2, "C*": 2}, "sunlight_absorbed_by_an_opaque_piece_percent": 36, "daylight_through_a_10_nm_film_percent": 17, "width_of_hyperbolic_range_eV": 0.0, "absorption_of_a_small_sphere_in_water_um2_per_um3": {"400 to 700 nm": 10, "700 to 1350 nm": 4.4}, "mean_interband_ε2_from_800_to_2500_nm": 27}, "ground_state": {"method": "r²SCAN", "program": "dft", "energy_above_hull_meV_per_atom": 24, "magnetic_order": "none"}, "notes_on_the_results": {"notes": ["The mean ε₁ first rises through zero at 1.86 eV, but with an ε₂ of 28 that is too damped to count as a plasmon. The lowest zero that is sharp, or has little loss, is the plasmon at 15.37 eV.", "Up to 8 eV, the mean ε₂ of the transitions between bands has local peaks of 32 at 1.5 eV and 24 at 5.3 eV. It is already over 1 at 0.3 eV, the lowest energy that is looked at, so no onset is given. A clear window, in which it stays under 1 just above the plasmon, is looked for only where the plasmon lies under 5 eV.", "The absorption of a small sphere of it in water has no strong, clear peak between 0.5 and 5 eV, but rises to 23 μm² per μm³ by 5 eV. The sphere's plasmon needs ε₁ near −3.5 and a small ε₂.", "From 4.77 eV to 4.94 eV, ε₁ is negative for one polarisation and positive for another, and that is the widest of several such stretches. But to count as hyperbolic it has to be larger in size than ε₂ in both, and no such range is 0.05 eV wide. Within that stretch it comes nearest at 4.83 eV, where ε is 1.5 + 24i across c and −1.4 + 24i along c."]}, "run_times": {"this_property": ["r²SCAN single point with independent-particle optics (8 atoms, 8×8×8 k-mesh, 140 bands, k·p interpolation between the k-points): 2.3 min on 4 vCPUs (AMD EPYC)."]}}